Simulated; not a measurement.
{"formula": "ScTaFeCo", "space_group": "P4mm", "property": "magnetic moments under pressure", "method": {"name": "r²SCAN, from cells of slightly less and more volume with the shape and atoms relaxed, at 0 K", "program": "dft", "known_error": "In our tests of r²SCAN on three strongly magnetic metals, the net moment's fall with pressure was within 12% of the measured one in two of them, but three times too small in YFe₂, and in 29 crystals whose d ln m/d ln V was 1 or more, another meta-GGA found no magnetic order in half, and typically differed by a factor of two in the rest."}, "notes": ["The values leave out spin–orbit coupling.", "The remaining notes are on the crystal's structure and ground state.", "r²SCAN puts the magnetic metals Cr, Fe and Co too low in energy beside many of their compounds, so one that has been made can seem unstable, most of all where that element is among its competing phases.", "r²SCAN can give a metal moments that are too large, or that the real one lacks, and can choose the wrong order."], "values": {"log_moment_slope_with_log_volume": 2.05, "hydrostatic_bulk_modulus_GPa": 141}, "structure": {"cell": {"a": 3.077, "c": 6.367}, "sites": [["Sc", "1a", 0, 0, 0], ["Ta", "1a", 0, 0, 0.4935], ["Fe", "1b", 0.5, 0.5, 0.2791], ["Co", "1b", 0.5, 0.5, 0.726]], "relaxed_in": "r²SCAN", "starting_structure": "a calculated one from the Alexandria database"}, "ground_state": {"method": "r²SCAN", "program": "dft", "energy_above_hull_meV_per_atom": 68, "magnetic_order": "antiferromagnetic"}, "notes_on_the_results": {"notes": ["With 2% less and more volume (steps of 0.02 in ln V), and the shape and atoms relaxed, in the same magnetic order, the pressure changes by +2.94 and −2.70 GPa, which is a bulk modulus of 141 GPa. Each 1% of volume changes a by 0.34% and c by 0.33%.", "The integral of the spin density's size, which is 0.93 μB per atom, changes by −4.07% when squeezed and by +4.13% when stretched, so d ln m/d ln V is 2.05."]}, "run_times": {"this_property": ["r²SCAN relaxation in a fixed cell, 5 runs (8 atoms, 768 k-points, spin-polarised): from 18 s to 35 s (both of those: 3 steps) on 16 vCPUs, summing to 2.2 min."]}}